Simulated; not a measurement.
{"formula": "NiPd3Si4", "space_group": "P2_1/m", "property": "core-level shift in X-ray photoemission", "of": {"line": "Pd 3d", "reference": "palladium, in space group 225"}, "method": {"name": "r²SCAN without spin–orbit coupling, with a core electron lifted to the Fermi level on one atom in a supercell of 64 atoms, and the valence electrons relaxed (ΔSCF). Our own script subtracts the reference crystal's result", "program": "VASP 6.6.1", "known_error": "In our tests on 43 lines of metals it missed the measured shifts by 0.3 eV on average, and Pd's and Pt's in intermetallics were about 0.6 too high."}, "notes": ["The sites of Pd are numbered as the structure lists them, and a value without a site is the mean over its atoms.", "A positive shift is a higher binding energy than the reference's. The initial-state part is from the level's depth in the ground state, and the screening part is positive where the hole is screened less well than in the reference. Satellites, vibrations and surfaces are left out.", "The level's depth is from the crystal's own cell, and the screening part from two runs of the supercell with the same settings, with the hole and without. There the hole's atom is a species of its own, and the others may have softer PAW files.", "The reference was calculated at its measured structure."], "values": {"binding_energy_from_the_fermi_level_eV": 337.69, "binding_energy_shift_eV": 2.61, "initial_state_part_eV": 1.93, "screening_part_eV": 0.68, "binding_energy_from_the_fermi_level_by_site_eV": {"Pd1": 337.73, "Pd2": 337.71, "Pd3": 337.63}, "binding_energy_shift_by_site_eV": {"Pd1": 2.65, "Pd2": 2.63, "Pd3": 2.55}, "initial_state_part_by_site_eV": {"Pd1": 2.0, "Pd2": 1.93, "Pd3": 1.85}, "screening_part_by_site_eV": {"Pd1": 0.65, "Pd2": 0.7, "Pd3": 0.69}, "counted_from": "the Fermi level", "reference_counted_from": "the Fermi level"}, "structure": {"cell": {"a": 5.471, "b": 3.431, "c": 12.009, "beta": 90.19}, "sites": [["Ni", "2e", 0.0029, 0.25, 0.1501], ["Pd", "2e", 0.0065, 0.25, 0.6601], ["Pd", "2e", 0.501, 0.25, 0.0936], ["Pd", "2e", 0.5048, 0.25, 0.5995], ["Si", "2e", 0.1565, 0.25, 0.9619], ["Si", "2e", 0.1767, 0.25, 0.463], ["Si", "2e", 0.6821, 0.25, 0.2787], ["Si", "2e", 0.6971, 0.25, 0.7975]], "relaxed_in": "r²SCAN", "starting_structure": "an ordered model of a disordered alloy, made by putting other elements into a structure from the Materials Project or the Crystallography Open Database and relaxing it with the learned potential PET-OMat"}, "ground_state": {"method": "r²SCAN", "program": "our DFT code", "energy_above_hull_meV_per_atom": 37, "magnetic_order": "none"}, "run_times": {"this_property": ["VASP, r²SCAN ground state with its core levels, 2 runs: 15 s (1 atom, 24×24×24 k-mesh) and 7.4 min (16 atoms, 396 k-points) on 16 vCPUs (AMD EPYC).", "VASP, r²SCAN ΔSCF core-level binding energy from a ground state and a core-hole run, 4 runs: from 4.9 min (27 atoms, 4×4×4 k-mesh) to 18 min (64 atoms, 30 k-points) on 16 vCPUs (AMD EPYC), summing to 55 min.", "Together these used 17 vCPU-hours.", "Its runs, timed or not, include those on its reference."]}}